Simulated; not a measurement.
{"stack_from_the_bottom_up": "Mo(110) | about 10 Å of melt-quenched Ta2ON | Mo(110)", "subject": "The electrical resistance and the adhesion of a thin melt-quenched film between two conductors, as at the floor of a via in a chip's wiring.", "series": ["Conductors on both sides of about 10 Å of melt-quenched Ta2ON (what changes is the conductor)", "Liners between two crystals of Mo(110) (what changes is the liner, which is one sheet, a film of about 1 nm, or a few such films)"], "method": {"structure": "Plane-wave PAW r²SCAN in our DFT code, at 0 K, with a smooth cutoff centred on 540 eV and no spin–orbit coupling. The slab has 188 atoms and 84 Å², with vacuum beyond it and a dipole correction. Its crystals share one plane lattice, at which each bulk was relaxed along the normal. Each lead's outer planes keep that bulk's spacing, and the upper ones move as one block. The rest was relaxed with 10 k-points in the plane and 0.2 eV of Gaussian smearing, without spin.", "search": "The film's atoms were placed at random and heated to 4750 K between frozen leads, at a chosen density, on the learned potential PET-MAD-XS. It was cooled at once or within up to 7 ps (with every mass set to 40 u), and then briefly warmed to 700 K with the leads and its thickness free. Of 45 such quenches, PET-MAD picked the lowest that kept both leads whole and were nowhere much ordered, or else the least ordered. r²SCAN relaxed 3, which can order one further, and its lowest is given. So they're small samples of a very fast quench, chosen against order, and neither the film's lowest form nor a deposited film.", "resistance": "Landauer transmission at zero bias between two semi-infinite perfect crystals, from plane-wave PAW DFT in our DFT code, in r²SCAN, PBEsol and LAK (the meta-GGA of Lebeda, Aschebrock and Kümmel), all on one structure. The junction's potential comes from a slab of 308 atoms, with about 15 Å or more of each crystal, k-points that span 38 Å or more, a Gaussian smearing of 0.1 eV and no search for lower electronic states. Each crystal's potential comes from a bulk run of its own. The plane waves fade out smoothly around 540 eV in r²SCAN, 510 eV in PBEsol and 570 eV in LAK. The conductance per area, G, is averaged over the electrons' energies at 300 K, with the atoms at rest, and is summed over 62 inequivalent k-points in r²SCAN, on a fixed mesh of 12×10. With G₁ and G₂ the perfect crystals' ballistic conductances, the specific resistance is 1/G − (1/G₁ + 1/G₂)/2, a formula that takes the arriving electrons' directions to be randomised. 1 fΩ m² is 10⁻¹⁵ Ω m².", "adhesion": "The stack is parted at the weakest rigid cut that was found, which may run through the film, along one of its faces or just inside a lead. The rigid work of separation leaves each half's atoms as they were. The potentials ranked 85 partings, and r²SCAN their best. The relaxed work is the same cut's, and is lowered by any energy that the quenched film frees by rearranging, so that cut or another may relax to much less. The whole film is also parted rigidly from each lead, which strips off any of its light atoms that have bonded to that lead, and can leave one with no neighbour. Each half keeps the stack's plane lattice, and for the relaxed work was shaken and relaxed by r²SCAN, with no search for reconstructions. The energies are single points with 22 k-points and 0.15 eV of smearing, extrapolated to none, each with a search for lower electronic states, which tries other magnetic orders in r²SCAN only. PBEsol and RPBE use r²SCAN's structures, scaled evenly to their own mean volume of the two leads."}, "checks_and_errors": {"resistance": "This method missed its lab check. On sharp joins of 27 pairs of elemental metals, the main method differed from the resistances measured in cold, mostly sputtered multilayers by a factor of 1.8 on average, with 16 too high, and several off by over threefold. A magnet counted by a quarter of the sum of its two spins' resistances. Without the 4 pairs that mix most in those samples the mean factor was 1.6. Where two pairs' measurements differ by over 75%, it ordered them rightly 83% of the time. Through a layer of h-BN it was many orders of magnitude under the one measurement, whose transferred sheet may not have been in clean contact. We found no usable measurement for a conducting liner, a residue or a compound's join. As a second code, SIESTA with TBtrans repeated 88 of our smaller junctions in PBEsol, on the same structures and by the same formula. Of those, 53 had a liner or residue, and 81 were drawn at random. It gave no result on 2 more. It hadn't finished 2 more. Our DFT code's whole resistance differed from SIESTA's by a median 1.9%, and by at most 17%.", "adhesion": "Works of adhesion missed our lab check, on 12 similar pairs, nearly all with Cu. Clean cells at 0 K differed from the measurements, most of which were made hot, by 99% of their size on average (10 too high).", "our_tests_of_these_stacks": "In 12 stacks without a quenched film, longer leads with refined k-points moved the resistance by under 4%, but by 9% through graphene, and in eight denser k-points moved the work by under 1%. The other samples show how much the arrangement matters. No wider repeat or slower quench was tried.", "limits": "Each sample is one small periodic patch, whose atoms are at rest. Semilocal functionals can make an oxide or a nitride conduct too well."}, "layers_in_r²SCAN": {"lower Mo": {"crystal": "bcc", "surface_cells": 12, "principal_strains_in_the_plane_percent": [0.0, 0.0], "strain_along_the_normal_percent": 0.0}, "Ta2ON": {"atoms": {"Ta": 34, "O": 17, "N": 17}, "atoms_per_nm2": 80.7, "range_of_their_heights_A": 9.34}, "upper Mo": {"crystal": "bcc", "surface_cells": 12, "principal_strains_in_the_plane_percent": [0.0, 0.0], "strain_along_the_normal_percent": 0.0, "least_angle_between_its_closest_rows_and_those_of_the_crystal_below_deg": 0}}, "resistance": {"by_method": {"r²SCAN": {"specific_resistance_fOhm_m2": 7.53, "conductance_per_fOhm_m2": 0.1192, "perfect_crystal's_ballistic_conductance_per_fOhm_m2": 1.16, "percent_of_channels_reflected": 89.7, "change_in_the_resistance_on_every_other_k_point_percent": 0.3}, "PBEsol": {"specific_resistance_fOhm_m2": 6.59, "conductance_per_fOhm_m2": 0.1347, "perfect_crystal's_ballistic_conductance_per_fOhm_m2": 1.2, "percent_of_channels_reflected": 88.7, "change_in_the_resistance_on_every_other_k_point_percent": 0.1}, "LAK": {"specific_resistance_fOhm_m2": 8.15, "conductance_per_fOhm_m2": 0.1106, "perfect_crystal's_ballistic_conductance_per_fOhm_m2": 1.12, "percent_of_channels_reflected": 90.1, "change_in_the_resistance_on_every_other_k_point_percent": 0.7}}, "range_across_methods_as_percent_of_their_mean": 21.0, "what_it_adds_to_a_via_of_10_by_10_nm_in_r²SCAN_ohm": 75.3}, "adhesion": {"the weakest cut": {"rigid_work_of_separation_J_m2": {"r²SCAN": 4.25, "PBEsol": 4.14, "RPBE": 3.12}, "relaxed_work_of_separation_J_m2": {"r²SCAN": 1.82, "PBEsol": 1.89, "RPBE": 0.92}, "where": "The cut leaves 16 Ta + 6 N + 6 O of the film below it and 18 Ta + 11 N + 11 O above.", "work_functions_of_the_relaxed_faces_in_r²SCAN_eV": {"lower half": 4.21, "upper half": 3.82}}, "lower Mo | Ta2ON": {"rigid_work_of_parting_the_whole_film_from_that_lead_J_m2": {"r²SCAN": 5.88, "PBEsol": 6.05, "RPBE": 5.19}}, "Ta2ON | upper Mo": {"rigid_work_of_parting_the_whole_film_from_that_lead_J_m2": {"r²SCAN": 5.51, "PBEsol": 5.72, "RPBE": 4.64}}}, "other_samples": [{"r²SCAN_energy_over_the_given_form_J_m2": 0.41, "r²SCAN_specific_resistance_fOhm_m2": 6.34, "r²SCAN_rigid_work_of_separation_J_m2": 4.27, "r²SCAN_relaxed_work_of_separation_J_m2": 2.29, "notes": ["The film is disordered, apart from any layering.", "The cut leaves 24 Ta + 12 O + 11 N of the film below it and 10 Ta + 6 N + 5 O above.", "As the halves relaxed, 8 of the film's 68 atoms moved by over 0.5 Å, and the furthest went 1.7 Å."]}, {"r²SCAN_energy_over_the_given_form_J_m2": 0.479, "r²SCAN_specific_resistance_fOhm_m2": 6.42, "r²SCAN_rigid_work_of_separation_J_m2": 4.02, "r²SCAN_relaxed_work_of_separation_J_m2": 2.21, "notes": ["The film is disordered, apart from any layering.", "The cut leaves 9 Ta + 4 N + 4 O of the film below it and 25 Ta + 13 N + 13 O above.", "As the halves relaxed, 10 of the film's 68 atoms moved by over 0.5 Å, and the furthest went 1.8 Å."]}], "with_copper_for_comparison": {"Cu(111) | about 10 Å of melt-quenched Ta2ON | Cu(111)": {"specific_resistance_fOhm_m2": {"r²SCAN": 4.7, "PBEsol": 4.37, "LAK": 4.93}, "rigid_work_of_separation_J_m2": {"r²SCAN": 2.91, "PBEsol": 3.04, "RPBE": 2.06}, "notes": ["The cut leaves the film whole, and tears 14 Cu from the upper lead (whose planes have 14)."]}}, "bonds_and_charges_in_r²SCAN": {"Ta2ON": {"its_atoms": {"N": {"atoms": 17, "mean_bader_charge_e": -1.67}, "Ta": {"atoms": 34, "mean_bader_charge_e": 1.47}, "O": {"atoms": 17, "mean_bader_charge_e": -1.3}}, "their_neighbours": {"N-N": {"shortest_A": 2.59}, "N-O": {"shortest_A": 2.43}, "N-Mo": {"shortest_A": 2.01, "within_2.59_A": {"for_each_atom": 0.5, "mean_A": 2.14}}, "N-Ta": {"shortest_A": 1.96, "within_2.59_A": {"for_each_atom": 4.2, "mean_A": 2.15}}, "O-N": {"shortest_A": 2.43}, "O-O": {"shortest_A": 2.35}, "O-Mo": {"shortest_A": 2.14, "within_2.53_A": {"for_each_atom": 0.2, "mean_A": 2.14}}, "O-Ta": {"shortest_A": 1.92, "within_2.53_A": {"for_each_atom": 3.4, "mean_A": 2.13}}, "Ta-N": {"shortest_A": 1.96, "within_2.59_A": {"for_each_atom": 2.1, "mean_A": 2.15}}, "Ta-O": {"shortest_A": 1.92, "within_2.53_A": {"for_each_atom": 1.7, "mean_A": 2.13}}, "Ta-Mo": {"shortest_A": 2.55, "within_3.48_A": {"for_each_atom": 2.1, "mean_A": 3.03}}, "Ta-Ta": {"shortest_A": 2.72, "within_3.48_A": {"for_each_atom": 6.4, "mean_A": 3.05}}}, "the_leads'_atoms_that_it_touches_beyond_that_range": {"Mo": {"atoms": 24, "mean_bader_charge_e": 0.0}}}, "the leads' deeper relaxed planes": {"lower Mo": {"Mo": {"atoms": 24, "mean_bader_charge_e": 0.01}}, "upper Mo": {"Mo": {"atoms": 24, "mean_bader_charge_e": 0.02}}}, "net_bader_charge_e_per_nm2": {"lower Mo": -2.2, "Ta2ON": -0.4, "upper Mo": 2.6}}, "notes": ["The film is partly ordered: in its most ordered slice of 16 heavy atoms, the strongest Bragg peak off the normal has 0.86 of a lattice's amplitude, against 0.69 for random places.", "Of its 17 O atoms, the lower lead bonds to none and the upper to 2.", "Of its 17 N atoms, the lower lead bonds to none and the upper to 3.", "As the halves relaxed, 9 of the film's 68 atoms moved by over 0.5 Å, and the furthest went 1.2 Å.", "r²SCAN found moments of up to 0.6 μB in the rigid lower half and 0.5 μB in the rigid upper half, counting the slab's far faces.", "RPBE found moments of up to 0.4 μB in the rigid lower half and 0.2 μB in the rigid upper half, counting the slab's far faces."], "structure": {"about": "The relaxed slab. Its first 24 atoms and its next 24 are perfect crystal, which the lower and the upper lead continue.", "cell_A": [[8.9118, 0.0, 0.0], [-4.4559, 9.4524, 0.0], [0.0, 0.0, 44.0]], "atoms_A": [["Mo", 4.456, 3.151, 8.728], ["Mo", 6.684, 1.575, 8.728], ["Mo", 0.0, 0.0, 8.728], ["Mo", -2.228, 7.877, 8.728], ["Mo", 0.0, 6.302, 8.728], ["Mo", 2.228, 4.726, 8.728], ["Mo", 2.228, 1.575, 8.728], ["Mo", 4.456, 0.0, 8.728], ["Mo", 2.228, 7.877, 8.728], ["Mo", 4.456, 6.302, 8.728], ["Mo", -2.228, 4.726, 8.728], ["Mo", 0.0, 3.151, 8.728], ["Mo", 4.456, 1.575, 6.5], ["Mo", 6.684, 0.0, 6.5], ["Mo", 4.456, 7.877, 6.5], ["Mo", -2.228, 6.302, 6.5], ["Mo", 0.0, 4.726, 6.5], ["Mo", 2.228, 3.151, 6.5], ["Mo", 2.228, 0.0, 6.5], ["Mo", 0.0, 7.877, 6.5], ["Mo", 2.228, 6.302, 6.5], ["Mo", 4.456, 4.726, 6.5], ["Mo", 6.684, 3.151, 6.5], ["Mo", 0.0, 1.575, 6.5], ["Mo", 2.037, 0.476, 34.724], ["Mo", -0.191, 2.051, 34.724], ["Mo", 6.492, 3.627, 34.724], ["Mo", 4.265, 5.202, 34.724], ["Mo", 2.037, 6.778, 34.724], ["Mo", -0.191, 8.353, 34.724], ["Mo", 4.265, 2.051, 34.724], ["Mo", 2.037, 3.627, 34.724], ["Mo", -0.191, 5.202, 34.724], ["Mo", -2.419, 6.778, 34.724], ["Mo", 4.265, 8.353, 34.724], ["Mo", 6.492, 0.476, 34.724], ["Mo", -2.419, 8.353, 36.952], ["Mo", -0.191, 0.476, 36.952], ["Mo", 6.492, 2.051, 36.952], ["Mo", 4.265, 3.627, 36.952], ["Mo", 2.037, 5.202, 36.952], ["Mo", -0.191, 6.778, 36.952], ["Mo", 4.265, 0.476, 36.952], ["Mo", 2.037, 2.051, 36.952], ["Mo", -0.191, 3.627, 36.952], ["Mo", -2.419, 5.202, 36.952], ["Mo", 4.265, 6.778, 36.952], ["Mo", 2.037, 8.353, 36.952], ["Mo", 4.436, 7.898, 15.464], ["Mo", -2.205, 6.291, 15.474], ["Mo", 0.036, 4.693, 15.402], ["Mo", 2.188, 3.045, 15.355], ["Mo", 4.423, 1.645, 15.286], ["Mo", 6.657, 0.003, 15.361], ["Mo", 2.235, 6.293, 15.464], ["Mo", 4.459, 4.755, 15.433], ["Mo", 6.678, 3.2, 15.348], ["Mo", -0.048, 1.556, 15.364], ["Mo", 2.241, -0.006, 15.445], ["Mo", 0.053, 7.907, 15.483], ["Mo", 4.461, 6.3, 13.233], ["Mo", -2.215, 4.744, 13.191], ["Mo", -0.015, 3.161, 13.168], ["Mo", 2.202, 1.567, 13.165], ["Mo", -0.002, 9.439, 13.164], ["Mo", 2.235, 7.876, 13.202], ["Mo", 2.234, 4.731, 13.181], ["Mo", 4.455, 3.171, 13.153], ["Mo", 6.685, 1.575, 13.151], ["Mo", 4.45, 9.436, 13.179], ["Mo", -2.226, 7.881, 13.229], ["Mo", 0.006, 6.31, 13.219], ["Mo", 4.458, 4.73, 10.963], ["Mo", 6.683, 3.157, 10.95], ["Mo", -0.004, 1.573, 10.952], ["Mo", 2.229, -0.005, 10.956], ["Mo", 0.0, 7.873, 10.971], ["Mo", 2.232, 6.304, 10.973], ["Mo", 2.224, 3.152, 10.955], ["Mo", 4.452, 1.575, 10.954], ["Mo", 6.683, -0.007, 10.956], ["Mo", 4.462, 7.875, 10.968], ["Mo", -2.23, 6.304, 10.972], ["Mo", 0.003, 4.732, 10.962], ["Mo", 1.984, 5.197, 28.014], ["Mo", -0.038, 6.79, 28.258], ["Mo", -2.317, 8.309, 28.025], ["Mo", 8.683, 0.398, 27.908], ["Mo", 6.491, 2.048, 28.026], ["Mo", 4.295, 3.648, 28.076], ["Mo", 4.241, 6.734, 28.061], ["Mo", 1.981, 8.406, 28.03], ["Mo", 4.247, 0.465, 27.986], ["Mo", 1.964, 2.091, 27.827], ["Mo", -0.345, 3.638, 28.138], ["Mo", -2.439, 5.343, 28.034], ["Mo", 2.023, 3.612, 30.25], ["Mo", -0.2, 5.179, 30.311], ["Mo", -2.422, 6.784, 30.296], ["Mo", 4.284, 8.348, 30.235], ["Mo", 6.493, 0.477, 30.222], ["Mo", 4.233, 2.052, 30.222], ["Mo", 4.248, 5.186, 30.259], ["Mo", 2.091, 6.785, 30.308], ["Mo", -0.188, 8.386, 30.318], ["Mo", 2.015, 0.488, 30.22], ["Mo", -0.188, 2.04, 30.235], ["Mo", 6.454, 3.621, 30.284], ["Mo", 2.039, 2.047, 32.482], ["Mo", -0.19, 3.62, 32.498], ["Mo", -2.426, 5.203, 32.503], ["Mo", 4.274, 6.782, 32.503], ["Mo", 2.05, 8.36, 32.494], ["Mo", 4.269, 0.483, 32.491], ["Mo", 4.253, 3.623, 32.495], ["Mo", 2.04, 5.196, 32.492], ["Mo", -0.186, 6.783, 32.505], ["Mo", -2.429, 8.362, 32.495], ["Mo", -0.199, 0.484, 32.485], ["Mo", 6.488, 2.051, 32.481], ["N", 1.855, 8.269, 20.1], ["N", 0.663, 1.579, 19.026], ["Ta", -0.057, 3.038, 17.715], ["Ta", 6.045, 5.825, 23.955], ["O", 3.433, 9.435, 21.944], ["Ta", 3.7, 1.088, 17.754], ["O", 0.212, 2.108, 21.351], ["O", 1.085, 5.101, 24.286], ["N", 1.014, 4.418, 19.014], ["Ta", 1.648, 7.996, 22.396], ["N", 1.861, 8.317, 24.383], ["N", 4.985, 8.184, 26.719], ["Ta", 6.521, 0.525, 25.658], ["Ta", 0.042, 0.096, 17.743], ["Ta", 7.711, 1.323, 20.142], ["N", 5.417, 4.757, 22.231], ["Ta", -0.11, 8.192, 25.661], ["Ta", 1.673, 0.077, 25.595], ["O", 5.973, 2.061, 21.397], ["O", 1.602, 4.564, 21.656], ["Ta", 0.45, 0.804, 22.978], ["O", -1.171, 9.168, 19.147], ["O", 5.264, 4.978, 19.472], ["Ta", 6.352, 3.59, 25.784], ["N", -1.012, 6.768, 24.291], ["Ta", -0.101, 2.217, 25.619], ["O", 4.389, 3.824, 25.943], ["N", 3.453, 0.227, 24.358], ["Ta", 1.667, 2.925, 20.181], ["Ta", 6.888, 3.405, 23.055], ["O", 0.046, 9.224, 21.874], ["N", 3.099, 6.687, 21.722], ["N", -1.463, 6.817, 26.847], ["N", -1.357, 6.316, 19.118], ["Ta", 6.593, 4.75, 17.807], ["Ta", 4.198, 1.612, 22.768], ["Ta", 3.946, 8.03, 20.294], ["N", 3.266, 2.653, 18.934], ["N", 5.638, 2.043, 24.142], ["O", -1.025, 4.515, 21.442], ["Ta", 6.357, 1.669, 17.509], ["Ta", -0.159, 7.756, 20.12], ["Ta", -0.454, 5.344, 25.758], ["O", 3.559, 2.915, 21.353], ["Ta", 3.483, 4.879, 22.534], ["Ta", -1.969, 7.828, 17.7], ["Ta", 0.033, 5.748, 22.694], ["Ta", 1.986, 5.985, 20.093], ["Ta", -1.652, 8.187, 22.858], ["O", 3.103, 3.159, 23.812], ["O", -3.114, 7.676, 21.296], ["O", 2.217, 0.753, 22.233], ["N", 1.012, 3.751, 26.546], ["Ta", 4.204, 6.433, 17.779], ["Ta", 1.965, 8.291, 17.974], ["O", 2.971, 6.22, 26.416], ["Ta", 0.287, 5.988, 17.764], ["O", -0.216, 2.516, 23.63], ["Ta", -2.337, 5.905, 20.908], ["Ta", 2.626, 4.491, 25.42], ["Ta", 3.78, 7.737, 25.148], ["O", -3.602, 7.94, 18.865], ["N", -3.528, 8.304, 23.935], ["N", 7.102, 3.015, 19.044], ["N", 3.917, 5.829, 24.217], ["Ta", 5.103, 3.005, 19.794], ["Ta", 2.667, 4.152, 17.605], ["Ta", 4.049, 1.765, 25.665]]}, "run_times": ["r²SCAN relaxation of a bulk crystal, in our DFT code (1 atoms): 4 s on 8 vCPUs (AMD EPYC).", "r²SCAN relaxation of the bulk crystals on their common plane lattice, in our DFT code (1 atoms): 13 s on 8 vCPUs (AMD EPYC).", "melting and quenching of the film with the learned potentials PET-MAD-XS and PET-MAD (188 atoms): 1,582 s on 16 vCPUs (AMD EPYC).", "r²SCAN relaxation of the stack, in our DFT code, 3 runs (188 atoms): 92 to 191 s each on one H200.", "r²SCAN single point, in our DFT code, 22 runs (60 to 188 atoms): 43 to 379 s each on one H200.", "search for the weakest rigid cut with the learned potentials PET-MAD-XS and PET-MAD, 3 runs (188 atoms): 91 to 116 s each on 16 vCPUs (AMD EPYC).", "r²SCAN relaxation of one of the parted halves, in our DFT code, 7 runs (77 to 111 atoms): 25 to 63 s each on one H200.", "PBEsol relaxation of a bulk crystal, in our DFT code (1 atoms): 7 s on 8 vCPUs (AMD EPYC).", "PBEsol single point, in our DFT code, 9 runs (60 to 188 atoms): 20 to 82 s each on one H200.", "RPBE relaxation of a bulk crystal, in our DFT code (1 atoms): 6 s on 8 vCPUs (AMD EPYC).", "RPBE single point, in our DFT code, 9 runs (60 to 188 atoms): 22 to 122 s each on one H200.", "r²SCAN transmission in our DFT code, 3 runs (308 atoms): 189 to 198 s each on one H200.", "PBEsol transmission in our DFT code (308 atoms): 175 s on one H200.", "LAK transmission in our DFT code (308 atoms): 218 s on one H200."]}